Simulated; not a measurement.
{"formula": "BeSiP2", "space_group": "I-42d", "property": "point defect", "of": {"defect": "O on P's site"}, "method": {"name": "HSE06 supercell at one k-point, with the atoms held where r²SCAN left them after a search in PBEsol, and corrected for its size", "program": "VASP 6.6.1, with our DFT code for the band gap and the permittivities, and pydefect 0.10.1 for the correction"}, "notes": ["Charges from +1 to −3 were calculated, in a supercell of 48 atoms whose images lie 9.6 Å apart. There, at one mean-value k-point, away from Γ, VASP relaxed 19 defect structures with PBEsol, and then, with r²SCAN, the best at each charge that the defect held. A relaxation stops, often at its first step in the second functional, once it is predicted to gain under 4 meV more in the first or 8 meV in the second, and that gain is counted. One that runs out of steps may have up to 50 meV left. The size correction (after Kumagai and Oba) uses a static permittivity of 9.7 to 10.1 by axis.", "Only the nearest neighbours are listed, so longer bonds may be left out.", "The remaining notes are on the crystal's structure and ground state.", "The gap in r²SCAN is typically 20 to 30% too narrow, by our tests."], "structure": {"cell": {"a": 5.117, "c": 10.201}, "sites": [["Be", "4a", 0, 0, 0], ["Si", "4b", 0, 0, 0.5], ["P", "8d", 0.2367, 0.25, 0.125]], "relaxed_in": "r²SCAN", "starting_structure": "a calculated one from the Alexandria database"}, "values": {"host_band_gap_eV": 1.87, "stable_charges": [1, -1], "further_charges_may_be_stable": true, "transition_levels": [{"charges": "+1/-1", "above_valence_band_eV": 1.52, "below_conduction_band_eV": 0.35}]}, "ground_state": {"method": "r²SCAN", "program": "our DFT code", "energy_above_hull_meV_per_atom": 0, "magnetic_order": "none"}, "notes_on_the_results": {"notes": ["VASP then ran HSE06 on three of the defect's structures and on the perfect cell, with the atoms held. Those are the states that were stable in r²SCAN or might become so, and the hybrid hasn't tested any other charge. The valence-band top is the perfect cell's highest level, moved by r²SCAN's step from its k-point to the true top, and the gap of 1.9 eV is HSE06's by our DFT code.", "As the Fermi level rises through the gap, the defect's charge goes from +1 to −1. (+1/−1) lies 1.52 eV above the valence-band top and 0.35 eV below the conduction-band bottom. It takes more than one electron at once, but there the charge 0 lies 0.01 eV higher, so near that a negative U isn't shown.", "Counting from the valence-band top, the study from r²SCAN's energies, in the same gap, has (+1/0) at 1.43 eV; (0/−1) at 1.55 eV.", "At a charge of +1, it has 2 Si at 1.71 Å, where P had 2 Be at 2.17 Å and 2 Si at 2.25 Å (of which 2 Be are now 3.01 to 3.04 Å away), and lies 0.7 Å off the site. At a charge of −1, it has 2 Be at 1.71 Å and 1 Si at 1.73 Å, where P had 2 Be at 2.17 Å and 2 Si at 2.25 Å (of which 1 Si is now 2.92 Å away), and lies 0.8 Å off the site."], "on_the_method": {"known_error": "Twenty donors' levels were 0.13 eV from measured ones on average, but the eight deeper than 0.1 eV were 0.3 off and the worst 1.2."}}, "run_times": {"this_property": ["Our DFT code, r²SCAN single point (8 atoms, 75 k-points): 4 s on 4 vCPUs (Intel Xeon 6975P-C).", "Our DFT code, HSE06 single point with band energies (8 atoms, 147 k-points, bands at 2 k-points): 4.2 min on 16 vCPUs (Intel Xeon).", "Our DFT code, r²SCAN single point with band energies (8 atoms, 147 k-points, bands at 4 k-points): 6 s on 4 vCPUs (Intel Xeon).", "Our DFT code, r²SCAN DFPT Γ-point phonons, permittivity and Born charges with their ground state (8 atoms, 200 k-points, 600-point k-mesh for the density and further k-points of its own for the field's response): 17 s on 16 vCPUs (AMD EPYC).", "pydefect, finite-size charge corrections, 22 runs: 2 to 3 s each on 4 vCPUs (AMD EPYC), summing to 50 s.", "Its runs, timed or not, include those on the perfect crystal, and the semilocal search for the defect's structures."]}}